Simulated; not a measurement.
{"series": "on amorphous SiO₂ with 4.1 OH per nm²: first MEt₃ binds at O–H and loses Et as C₂H₆; then the grafted group loses Et as C₂H₆ to another O–H; and in this step the grafted group loses Et as C₂H₆ to another O–H", "what_changes": "the central atom M", "about": "These values are gathered from the members' own records, and the series may have further members that aren't given here. A pair of members is compared in the methods that have both. The methods disagree on it if two put it in opposite orders, each by more than any stated margin, and it's otherwise too close to tell if one is within that margin. Signs are counted likewise. A percentage is null where the mean size is within the margin. Agreement between methods doesn't show that they're right.", "quantities": [{"quantity": "the barrier from the lowest earlier minimum on the surface to the saddle, in eV", "methods_and_checks": ["Plane-wave PAW DFT on slabs in the DFT code, with no zero-point terms. A learned potential proposed the structures, r²SCAN+rVV10 converged them, and any other method is a single point on those. This sort of step missed our check against measurements. Against 4 measured apparent activation energies, of silanes with silica's OH and of water with Al–CH₃, with zero-point terms added, r²SCAN+rVV10 was off by 0.27 eV on average (31% of their mean size), and too low in 2. On the same structures the error was 0.26 eV (30%) in HSE06-D3(BJ), 0.28 eV (33%) in rev-vdW-DF2, 0.48 eV (56%) in RPBE. Of 5 differences over 0.3 eV between those cases, r²SCAN+rVV10 had the right sign in 3, and was off by 0.45 eV (55%) on average. One reference was measured in supercritical CO₂, and one is our slope through two measured rates. No barrier of a metal precursor, or on a nitride, was checked. As a rough test of energies, one molecule's ligand exchanges in r²SCAN+rVV10 released this share of a whole cycle's measured heat, which includes the film's condensation: 72% for Al₂O₃. RPBE has no dispersion term, so can put a state that dispersion binds, as it does a large adsorbed molecule, far too high. The methods' agreement is therefore also counted without it. A value “on a cluster” is a hybrid's on the slab, corrected to the named method on a cluster that is cut from it, and so isn't independent of that hybrid's."], "members": [{"member": "Al", "note": "Its own record lists a doubt. Its step draws two distant sites together, and its energies may be far lower at a closer pair. Its first exchange was kept to paired silanols, and so may be at another site than that exchange's own record has. It lies at whichever site of one amorphous patch its own search chose, so a difference from another member can be that of their sites.", "r²SCAN+rVV10": 1.29, "CCSD(T) on a cluster": 1.6, "HSE06-D3(BJ)": 1.44, "rev-vdW-DF2": 1.38, "RPBE": 1.29, "ωB97M-V": 1.56}, {"member": "Ga", "note": "Its own record lists a doubt. Its step draws two distant sites together, and its energies may be far lower at a closer pair. Its first exchange was kept to paired silanols, and so may be at another site than that exchange's own record has. It lies at whichever site of one amorphous patch its own search chose, so a difference from another member can be that of their sites.", "r²SCAN+rVV10": 1.8, "CCSD(T) on a cluster": 2.04, "HSE06-D3(BJ)": 1.94, "rev-vdW-DF2": 1.86, "RPBE": 1.91, "ωB97M-V": 2.02}], "agreement": {"margin": 0.03, "all methods but CCSD(T) on a cluster and RPBE": {"on_each_member's_sign": {"agree": 2, "disagree": 0}, "on_each_pair's_order": {"agree": 1, "disagree": 0}}, "all methods": {"on_each_member's_sign": {"agree": 2, "disagree": 0}, "on_each_pair's_order": {"agree": 1, "disagree": 0}}, "HSE06-D3(BJ) against r²SCAN+rVV10": {"on_each_member's_sign": {"agree": 2, "disagree": 0}, "on_each_pair's_order": {"agree": 1, "disagree": 0}, "mean_difference": 0.145, "mean_absolute_difference_as_percent_of_the_mean_size": 9.4, "mean_absolute_difference_in_changes_between_members_as_percent_of_their_mean_size": 2.0}, "rev-vdW-DF2 against r²SCAN+rVV10": {"on_each_member's_sign": {"agree": 2, "disagree": 0}, "on_each_pair's_order": {"agree": 1, "disagree": 0}, "mean_difference": 0.075, "mean_absolute_difference_as_percent_of_the_mean_size": 4.9, "mean_absolute_difference_in_changes_between_members_as_percent_of_their_mean_size": 5.9}, "ωB97M-V against r²SCAN+rVV10": {"on_each_member's_sign": {"agree": 2, "disagree": 0}, "on_each_pair's_order": {"agree": 1, "disagree": 0}, "mean_difference": 0.245, "mean_absolute_difference_as_percent_of_the_mean_size": 15.9, "mean_absolute_difference_in_changes_between_members_as_percent_of_their_mean_size": 9.8}, "CCSD(T) on a cluster against r²SCAN+rVV10": {"on_each_member's_sign": {"agree": 2, "disagree": 0}, "on_each_pair's_order": {"agree": 1, "disagree": 0}, "mean_difference": 0.275, "mean_absolute_difference_as_percent_of_the_mean_size": 17.8, "mean_absolute_difference_in_changes_between_members_as_percent_of_their_mean_size": 13.7}, "RPBE against r²SCAN+rVV10": {"on_each_member's_sign": {"agree": 2, "disagree": 0}, "on_each_pair's_order": {"agree": 1, "disagree": 0}, "mean_difference": 0.055, "mean_absolute_difference_as_percent_of_the_mean_size": 3.6, "mean_absolute_difference_in_changes_between_members_as_percent_of_their_mean_size": 21.6}}}, {"quantity": "the largest rise on the whole way from the reactants to the products, any desorption included, in eV", "methods_and_checks": ["Plane-wave PAW DFT on slabs in the DFT code, with no zero-point terms. A learned potential proposed the structures, r²SCAN+rVV10 converged them, and any other method is a single point on those. This sort of step missed our check against measurements. Against 4 measured apparent activation energies, of silanes with silica's OH and of water with Al–CH₃, with zero-point terms added, r²SCAN+rVV10 was off by 0.27 eV on average (31% of their mean size), and too low in 2. On the same structures the error was 0.26 eV (30%) in HSE06-D3(BJ), 0.28 eV (33%) in rev-vdW-DF2, 0.48 eV (56%) in RPBE. Of 5 differences over 0.3 eV between those cases, r²SCAN+rVV10 had the right sign in 3, and was off by 0.45 eV (55%) on average. One reference was measured in supercritical CO₂, and one is our slope through two measured rates. No barrier of a metal precursor, or on a nitride, was checked. As a rough test of energies, one molecule's ligand exchanges in r²SCAN+rVV10 released this share of a whole cycle's measured heat, which includes the film's condensation: 72% for Al₂O₃. RPBE has no dispersion term, so can put a state that dispersion binds, as it does a large adsorbed molecule, far too high. The methods' agreement is therefore also counted without it. A value “on a cluster” is a hybrid's on the slab, corrected to the named method on a cluster that is cut from it, and so isn't independent of that hybrid's."], "members": [{"member": "Al", "note": "Its own record lists a doubt. Its step draws two distant sites together, and its energies may be far lower at a closer pair. Its first exchange was kept to paired silanols, and so may be at another site than that exchange's own record has. It lies at whichever site of one amorphous patch its own search chose, so a difference from another member can be that of their sites.", "r²SCAN+rVV10": 1.29, "CCSD(T) on a cluster": 1.6, "HSE06-D3(BJ)": 1.44, "rev-vdW-DF2": 1.38, "RPBE": 1.29, "ωB97M-V": 1.56}, {"member": "Ga", "note": "Its own record lists a doubt. Its step draws two distant sites together, and its energies may be far lower at a closer pair. Its first exchange was kept to paired silanols, and so may be at another site than that exchange's own record has. It lies at whichever site of one amorphous patch its own search chose, so a difference from another member can be that of their sites.", "r²SCAN+rVV10": 1.8, "CCSD(T) on a cluster": 2.04, "HSE06-D3(BJ)": 1.94, "rev-vdW-DF2": 1.86, "RPBE": 1.91, "ωB97M-V": 2.02}], "agreement": {"margin": 0.03, "all methods but CCSD(T) on a cluster and RPBE": {"on_each_member's_sign": {"agree": 2, "disagree": 0}, "on_each_pair's_order": {"agree": 1, "disagree": 0}}, "all methods": {"on_each_member's_sign": {"agree": 2, "disagree": 0}, "on_each_pair's_order": {"agree": 1, "disagree": 0}}, "HSE06-D3(BJ) against r²SCAN+rVV10": {"on_each_member's_sign": {"agree": 2, "disagree": 0}, "on_each_pair's_order": {"agree": 1, "disagree": 0}, "mean_difference": 0.145, "mean_absolute_difference_as_percent_of_the_mean_size": 9.4, "mean_absolute_difference_in_changes_between_members_as_percent_of_their_mean_size": 2.0}, "rev-vdW-DF2 against r²SCAN+rVV10": {"on_each_member's_sign": {"agree": 2, "disagree": 0}, "on_each_pair's_order": {"agree": 1, "disagree": 0}, "mean_difference": 0.075, "mean_absolute_difference_as_percent_of_the_mean_size": 4.9, "mean_absolute_difference_in_changes_between_members_as_percent_of_their_mean_size": 5.9}, "ωB97M-V against r²SCAN+rVV10": {"on_each_member's_sign": {"agree": 2, "disagree": 0}, "on_each_pair's_order": {"agree": 1, "disagree": 0}, "mean_difference": 0.245, "mean_absolute_difference_as_percent_of_the_mean_size": 15.9, "mean_absolute_difference_in_changes_between_members_as_percent_of_their_mean_size": 9.8}, "CCSD(T) on a cluster against r²SCAN+rVV10": {"on_each_member's_sign": {"agree": 2, "disagree": 0}, "on_each_pair's_order": {"agree": 1, "disagree": 0}, "mean_difference": 0.275, "mean_absolute_difference_as_percent_of_the_mean_size": 17.8, "mean_absolute_difference_in_changes_between_members_as_percent_of_their_mean_size": 13.7}, "RPBE against r²SCAN+rVV10": {"on_each_member's_sign": {"agree": 2, "disagree": 0}, "on_each_pair's_order": {"agree": 1, "disagree": 0}, "mean_difference": 0.055, "mean_absolute_difference_as_percent_of_the_mean_size": 3.6, "mean_absolute_difference_in_changes_between_members_as_percent_of_their_mean_size": 21.6}}}, {"quantity": "the reaction energy, in eV", "methods_and_checks": ["Plane-wave PAW DFT on slabs in the DFT code, with no zero-point terms. A learned potential proposed the structures, r²SCAN+rVV10 converged them, and any other method is a single point on those. This sort of step missed our check against measurements. Against 4 measured apparent activation energies, of silanes with silica's OH and of water with Al–CH₃, with zero-point terms added, r²SCAN+rVV10 was off by 0.27 eV on average (31% of their mean size), and too low in 2. On the same structures the error was 0.26 eV (30%) in HSE06-D3(BJ), 0.28 eV (33%) in rev-vdW-DF2, 0.48 eV (56%) in RPBE. Of 5 differences over 0.3 eV between those cases, r²SCAN+rVV10 had the right sign in 3, and was off by 0.45 eV (55%) on average. One reference was measured in supercritical CO₂, and one is our slope through two measured rates. No barrier of a metal precursor, or on a nitride, was checked. As a rough test of energies, one molecule's ligand exchanges in r²SCAN+rVV10 released this share of a whole cycle's measured heat, which includes the film's condensation: 72% for Al₂O₃. RPBE has no dispersion term, so can put a state that dispersion binds, as it does a large adsorbed molecule, far too high. The methods' agreement is therefore also counted without it. A value “on a cluster” is a hybrid's on the slab, corrected to the named method on a cluster that is cut from it, and so isn't independent of that hybrid's."], "members": [{"member": "Al", "note": "Its own record lists a doubt. Its step draws two distant sites together, and its energies may be far lower at a closer pair. Its first exchange was kept to paired silanols, and so may be at another site than that exchange's own record has. It lies at whichever site of one amorphous patch its own search chose, so a difference from another member can be that of their sites.", "r²SCAN+rVV10": 0.03, "HSE06-D3(BJ)": 0.18, "rev-vdW-DF2": 0.04, "RPBE": -0.2, "ωB97M-V": 0.09}, {"member": "Ga", "note": "Its own record lists a doubt. Its step draws two distant sites together, and its energies may be far lower at a closer pair. Its first exchange was kept to paired silanols, and so may be at another site than that exchange's own record has. It lies at whichever site of one amorphous patch its own search chose, so a difference from another member can be that of their sites.", "r²SCAN+rVV10": 1.02, "CCSD(T) on a cluster": 1.01, "HSE06-D3(BJ)": 1.12, "rev-vdW-DF2": 1.01, "RPBE": 0.71, "ωB97M-V": 1.06}], "agreement": {"margin": 0.03, "all methods but RPBE and CCSD(T) on a cluster": {"on_each_member's_sign": {"agree": 1, "disagree": 0, "too_close_to_tell": 1}, "on_each_pair's_order": {"agree": 1, "disagree": 0}}, "all methods": {"on_each_member's_sign": {"agree": 1, "disagree": 1}, "on_each_pair's_order": {"agree": 1, "disagree": 0}}, "HSE06-D3(BJ) against r²SCAN+rVV10": {"on_each_member's_sign": {"agree": 1, "disagree": 0, "too_close_to_tell": 1}, "on_each_pair's_order": {"agree": 1, "disagree": 0}, "mean_difference": 0.125, "mean_absolute_difference_as_percent_of_the_mean_size": 23.8, "mean_absolute_difference_in_changes_between_members_as_percent_of_their_mean_size": 5.1}, "rev-vdW-DF2 against r²SCAN+rVV10": {"on_each_member's_sign": {"agree": 1, "disagree": 0, "too_close_to_tell": 1}, "on_each_pair's_order": {"agree": 1, "disagree": 0}, "mean_difference": 0.0, "mean_absolute_difference_as_percent_of_the_mean_size": 1.9, "mean_absolute_difference_in_changes_between_members_as_percent_of_their_mean_size": 2.0}, "ωB97M-V against r²SCAN+rVV10": {"on_each_member's_sign": {"agree": 1, "disagree": 0, "too_close_to_tell": 1}, "on_each_pair's_order": {"agree": 1, "disagree": 0}, "mean_difference": 0.05, "mean_absolute_difference_as_percent_of_the_mean_size": 9.5, "mean_absolute_difference_in_changes_between_members_as_percent_of_their_mean_size": 2.0}, "RPBE against r²SCAN+rVV10": {"on_each_member's_sign": {"agree": 1, "disagree": 0, "too_close_to_tell": 1}, "on_each_pair's_order": {"agree": 1, "disagree": 0}, "mean_difference": -0.27, "mean_absolute_difference_as_percent_of_the_mean_size": 51.4, "mean_absolute_difference_in_changes_between_members_as_percent_of_their_mean_size": 8.1}}}]}